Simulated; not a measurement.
{"material": "amorphous SiO₂/largely crystalline HfO₂ with an oxide layer of 50% Al and 50% Po", "family": "dipole layers between amorphous silica and largely crystalline hafnia", "design": {"dopant": "Al", "codopant": "Po", "share": 50}, "added_cations_1e14_per_cm2": {"Al": 3.63, "Po": 3.63}, "method": "Learned potentials made this structure. NEP89 quenched the two films, and PET-MAD relaxed them, and then, with every mass set to 25 u, melted the middle of the stack at 5000 K, held it at 3200 K for 4.5 ps, cooled it to 1400 K in 9 ps and then to 100 K, and relaxed it. r²SCAN at 500 eV (PAW, Γ point, dipole correction) then relaxed it for up to 12 steps, towards 0.12 eV/Å. Atoms tagged 0 stayed where the potentials put them, and those tagged 2 moved as one body. The undoped stacks' and crystalline oxides' values were calculated beforehand in the DFT code, with the same PAW files. A threshold shift is the vacuum step of a blank, which is the same stack with a layer of HfO₂, less this stack's.", "check_against_measurements": "This method missed its check: for six elements, differences between mean shifts were 0.32 V off, where 0.25 was allowed and predicting no change gives 0.44. That supports a large change's direction, and not its size. The other quantities are unchecked. Measured with Al alone, in other stacks: +40 mV for each 10¹⁴/cm² (Suarez-Segovia et al., IEEE Electron Device Letters), and +0.12 V for 0.56 nm of its oxide (Zheng et al., IEEE Transactions on Electron Devices, 2022). No measured shift was compared for Po.", "limits": "There is no silicon channel, gate metal or fixed charge, and the layer was put at the interface by hand. The potentials have no explicit long-range electrostatics. PET-MAD's energies favour large dipoles more than r²SCAN's do, so it probably exaggerates differences between layers. The slab's free faces can set its gap. The melt's height is fixed by an assumed volume for each oxide, which the added thickness mostly repeats.", "note": "This is one small glass. Its step scatters from glass to glass by 0.6 to 1.2 V, depending on the layer, so only the mean of many is a prediction. A state's shares are as the DFT code divides it among the atoms, and another division would give other shares.", "zero_of_the_shifts": "The blank only adds HfO₂ to HfO₂, which should shift nothing, yet its vacuum step lies 0.26 ± 0.05 V from that of the stack with no layer, for an unknown cause. So the zero of these shifts is unsure by about that much, and those from the blank were mostly more negative than the measured ones.", "threshold_shift_of_all_cells_V": {"mean": -0.625, "standard_error": 0.078, "cells": 123, "mean_from_the_stack_with_no_layer": -0.358}, "r2SCAN": {"vacuum_step_hafnia_less_silica_eV": -2.102, "slab_gap_eV": 2.236, "highest_filled_state_shares": {"O": 0.96, "Si": 0.04, "Hf": 0.0, "Al": 0.0, "Po": 0.0}, "lowest_empty_state_shares": {"O": 0.47, "Si": 0.02, "Hf": 0.02, "Al": 0.01, "Po": 0.49}, "threshold_shift_V": 0.707, "largest_force_left_eV_per_angstrom": 0.997, "dopants": {"Al": {"effective_coordination_number": 4.3, "oxygen_bond_angstrom": 1.797, "share_of_its_oxygens_on_Si": 0.12, "share_of_its_oxygens_on_Hf": 0.71}, "Po": {"effective_coordination_number": 3.99, "oxygen_bond_angstrom": 2.102, "share_of_its_oxygens_on_Si": 0.43, "share_of_its_oxygens_on_Hf": 0.29}}, "Si_O_Si_bridges": 45, "oxygens_on_one_Si": 8, "O_O_bonds": 0}, "structure_from_the_learned_potentials": {"cell_angstrom": [10.5, 10.5, 29.0], "elements": "O O Si O Si O O O O O Si Si O O O O O O O Si O O Si O O O O O Si O O O O Si O Si O Si O O Si O O O Si O O O Si O Si Si Si Si Si O O O O O O O O O Si Si Si Si O Si O Si O O O Hf O O O O O O O Hf Hf O O O O O Hf Hf O O O O O O Hf Hf O O Hf O Hf O O Hf Hf O Hf Hf O O Hf O Hf O O Hf O O O O O O Hf O Hf O O Hf O O O Hf O Hf Hf O O Hf Hf O O O O O Al Po O Al O O O O Al O O O Po Al Po O O Po", "tags": "1110110010000111110001001100101010111010100110110100000000110000011111112122121211122221112122111121111112211221122212222121222211221112112221121111111111111111111111", "positions_angstrom": [[2.147, 5.202, 14.25], [10.203, 4.59, 9.548], [1.241, 0.722, 9.25], [2.556, 7.418, 8.712], [0.747, 1.0, 13.643], [7.4, 2.099, 16.196], [2.048, 0.667, 7.885], [3.734, 3.728, 5.951], [1.248, 9.675, 9.799], [0.396, 8.59, 7.667], [4.088, 7.032, 8.362], [5.14, 9.681, 6.832], [4.251, 5.845, 7.274], [1.935, 0.46, 12.599], [3.923, 10.318, 10.899], [7.944, 1.58, 13.675], [0.281, 7.266, 9.982], [0.706, 5.459, 11.939], [7.866, 5.01, 7.562], [4.957, 4.532, 6.636], [5.914, 10.472, 8.034], [8.292, 10.435, 9.195], [1.022, 4.642, 8.525], [4.654, 8.32, 7.572], [8.492, 1.822, 10.965], [6.309, 9.247, 10.33], [7.579, 8.41, 7.863], [7.849, 2.363, 8.302], [8.215, 1.047, 15.197], [9.134, 9.117, 5.79], [9.617, 7.732, 18.69], [1.551, 3.405, 7.613], [7.098, 4.242, 9.934], [1.189, 8.236, 9.015], [5.504, 10.266, 12.951], [10.313, 5.844, 10.61], [4.817, 7.997, 12.01], [7.139, 3.821, 8.382], [3.446, 5.874, 12.055], [9.204, 5.132, 5.419], [1.989, 5.923, 12.793], [6.347, 9.361, 5.757], [3.873, 10.435, 6.159], [2.205, 5.041, 9.502], [5.213, 9.524, 11.525], [7.524, 7.031, 5.676], [6.157, 5.704, 11.846], [10.313, 1.451, 9.081], [2.306, 0.413, 6.301], [2.119, 1.64, 10.272], [7.704, 5.474, 6.014], [7.001, 9.549, 8.857], [0.225, 5.644, 5.807], [2.143, 3.384, 6.071], [7.676, 8.526, 6.237], [5.615, 3.677, 7.852], [6.231, 4.824, 5.607], [2.024, 1.841, 5.568], [4.84, 6.639, 9.749], [10.312, 2.108, 12.881], [0.423, 7.21, 5.351], [0.58, 5.734, 7.401], [1.295, 9.807, 5.636], [1.266, 4.502, 5.242], [0.193, 8.676, 6.076], [4.786, 6.498, 11.357], [7.532, 4.958, 11.282], [8.725, 1.463, 9.389], [8.747, 6.028, 11.126], [8.726, 2.358, 12.478], [3.881, 2.049, 12.401], [2.992, 1.038, 11.457], [9.228, 6.97, 21.923], [1.887, 8.033, 18.687], [7.478, 9.722, 23.697], [5.73, 8.434, 23.317], [3.971, 0.484, 19.996], [2.232, 4.45, 21.733], [2.612, 3.18, 17.353], [3.982, 2.04, 23.756], [1.624, 1.536, 14.928], [7.434, 8.316, 19.922], [6.028, 4.691, 15.273], [9.234, 3.191, 23.321], [0.479, 0.606, 22.222], [5.736, 4.442, 21.736], [0.484, 2.04, 23.75], [5.729, 5.92, 18.266], [4.621, 9.572, 15.788], [6.016, 7.626, 15.088], [9.228, 8.434, 23.315], [9.142, 9.494, 19.613], [3.975, 9.724, 23.691], [7.479, 7.282, 23.744], [7.475, 0.414, 20.121], [2.243, 5.59, 18.218], [3.974, 5.648, 20.097], [2.054, 8.97, 15.474], [7.48, 5.851, 22.217], [0.643, 1.97, 16.936], [9.011, 5.157, 18.084], [5.668, 3.179, 17.815], [5.868, 9.598, 19.521], [7.498, 3.082, 19.7], [2.288, 9.804, 19.529], [3.977, 7.284, 23.743], [3.98, 4.479, 23.689], [2.247, 4.181, 19.686], [4.017, 1.771, 18.236], [0.475, 9.725, 23.688], [3.978, 5.853, 22.217], [2.09, 4.918, 16.24], [7.477, 5.604, 20.099], [7.484, 2.038, 23.758], [3.98, 0.606, 22.229], [0.481, 4.481, 23.684], [3.9, 6.882, 18.466], [5.734, 9.692, 21.738], [2.23, 6.972, 21.919], [5.734, 3.188, 23.324], [2.232, 1.72, 21.935], [0.712, 3.033, 19.774], [5.729, 6.966, 21.927], [5.72, 0.578, 18.084], [2.227, 9.696, 21.733], [9.232, 4.445, 21.734], [2.233, 3.192, 23.319], [5.733, 1.717, 21.942], [7.62, 1.574, 18.296], [2.202, 0.699, 17.983], [9.23, 1.721, 21.937], [7.481, 0.603, 22.23], [0.47, 5.64, 19.994], [9.488, 2.42, 18.137], [8.688, 10.422, 17.978], [2.229, 8.436, 23.312], [4.644, 2.178, 15.576], [5.821, 4.351, 19.584], [0.479, 5.855, 22.211], [7.484, 4.478, 23.692], [9.224, 9.696, 21.736], [9.4, 3.956, 19.633], [7.646, 6.875, 18.444], [0.48, 7.285, 23.739], [4.163, 8.517, 19.531], [8.962, 4.714, 14.901], [6.329, 8.453, 17.739], [3.55, 6.625, 16.381], [0.64, 6.775, 18.502], [3.981, 0.876, 14.176], [0.372, 3.888, 16.392], [9.601, 5.266, 16.422], [0.449, 10.414, 20.054], [10.415, 10.064, 13.773], [8.065, 3.872, 12.397], [1.665, 7.526, 13.177], [6.348, 9.083, 16.101], [7.55, 10.102, 15.412], [8.205, 6.696, 16.308], [0.534, 6.388, 16.602], [7.396, 5.945, 14.533], [6.007, 3.172, 16.076], [3.935, 7.884, 14.789], [4.003, 3.108, 19.728], [9.757, 1.201, 15.678], [0.402, 8.288, 14.644]]}, "structure_after_r2SCAN": {"cell_angstrom": [10.5, 10.5, 29.0], "elements": "O O Si O Si O O O O O Si Si O O O O O O O Si O O Si O O O O O Si O O O O Si O Si O Si O O Si O O O Si O O O Si O Si Si Si Si Si O O O O O O O O O Si Si Si Si O Si O Si O O O Hf O O O O O O O Hf Hf O O O O O Hf Hf O O O O O O Hf Hf O O Hf O Hf O O Hf Hf O Hf Hf O O Hf O Hf O O Hf O O O O O O Hf O Hf O O Hf O O O Hf O Hf Hf O O Hf Hf O O O O O Al Po O Al O O O O Al O O O Po Al Po O O Po", "tags": "1110110010000111110001001100101010111010100110110100000000110000011111112122121211122221112122111121111112211221122212222121222211221112112221121111111111111111111111", "positions_angstrom": [[2.567, 5.217, 14.076], [10.126, 4.488, 9.451], [1.278, 0.713, 9.265], [2.556, 7.418, 8.712], [0.818, 1.116, 13.782], [7.859, 2.133, 15.937], [2.048, 0.667, 7.885], [3.734, 3.728, 5.951], [1.281, 9.676, 9.808], [0.396, 8.59, 7.667], [4.088, 7.032, 8.362], [5.14, 9.681, 6.832], [4.251, 5.845, 7.274], [2.153, 0.551, 12.748], [3.978, 10.322, 10.878], [8.17, 1.518, 13.468], [0.324, 7.292, 10.02], [0.888, 5.393, 12.001], [7.866, 5.01, 7.562], [4.957, 4.532, 6.636], [5.914, 10.472, 8.034], [8.285, 10.45, 9.187], [1.022, 4.642, 8.525], [4.654, 8.32, 7.572], [8.624, 1.858, 10.883], [6.346, 9.218, 10.324], [7.579, 8.41, 7.863], [7.849, 2.363, 8.302], [8.62, 1.065, 14.961], [9.134, 9.117, 5.79], [10.209, 7.894, 18.371], [1.551, 3.405, 7.613], [7.163, 4.249, 9.927], [1.189, 8.236, 9.015], [5.386, 9.965, 12.993], [10.69, 5.71, 10.517], [4.85, 7.878, 11.84], [7.139, 3.821, 8.382], [3.716, 5.659, 11.858], [9.204, 5.132, 5.419], [2.291, 5.863, 12.605], [6.347, 9.361, 5.757], [3.873, 10.435, 6.159], [1.811, 5.232, 9.784], [5.206, 9.43, 11.457], [7.524, 7.031, 5.676], [6.421, 5.772, 11.771], [10.356, 1.424, 9.029], [2.306, 0.413, 6.301], [2.154, 1.61, 10.323], [7.704, 5.474, 6.014], [7.001, 9.549, 8.857], [0.225, 5.644, 5.807], [2.143, 3.384, 6.071], [7.676, 8.526, 6.237], [5.615, 3.677, 7.852], [6.231, 4.824, 5.607], [2.024, 1.841, 5.568], [4.974, 6.557, 9.631], [10.537, 2.169, 12.772], [0.423, 7.21, 5.351], [0.58, 5.734, 7.401], [1.295, 9.807, 5.636], [1.266, 4.502, 5.242], [0.193, 8.676, 6.076], [5.0, 6.382, 11.222], [7.783, 4.974, 11.198], [8.775, 1.466, 9.324], [9.046, 5.954, 11.131], [8.958, 2.396, 12.352], [4.091, 2.033, 12.39], [3.095, 1.06, 11.492], [9.837, 7.132, 21.575], [2.451, 8.281, 18.309], [8.087, 9.885, 23.348], [6.34, 8.596, 22.969], [4.587, 0.639, 19.669], [2.842, 4.613, 21.385], [3.182, 3.425, 17.158], [4.591, 2.202, 23.407], [1.996, 1.699, 14.896], [8.03, 8.497, 19.531], [6.515, 4.732, 15.0], [9.844, 3.354, 22.973], [1.089, 0.769, 21.874], [6.345, 4.604, 21.388], [1.093, 2.203, 23.402], [6.346, 5.981, 17.892], [5.021, 9.645, 15.641], [6.509, 7.754, 14.729], [9.838, 8.597, 22.967], [9.746, 9.672, 19.25], [4.585, 9.887, 23.343], [8.089, 7.445, 23.395], [8.056, 0.556, 19.784], [2.87, 5.862, 17.958], [4.619, 5.826, 19.745], [2.494, 9.144, 15.03], [8.089, 6.014, 21.868], [1.21, 2.283, 16.944], [9.524, 5.32, 17.761], [6.353, 3.254, 17.571], [6.41, 9.729, 19.22], [8.088, 3.243, 19.481], [2.888, 9.971, 19.204], [4.586, 7.447, 23.394], [4.589, 4.642, 23.34], [2.887, 4.37, 19.312], [4.623, 1.922, 17.897], [1.085, 9.888, 23.339], [4.588, 6.016, 21.868], [2.682, 5.135, 16.004], [8.085, 5.776, 19.765], [8.093, 2.2, 23.41], [4.59, 0.769, 21.881], [1.091, 4.643, 23.336], [4.602, 7.085, 18.086], [6.343, 9.855, 21.39], [2.84, 7.135, 21.571], [6.344, 3.351, 22.975], [2.842, 1.883, 21.586], [1.326, 3.182, 19.122], [6.339, 7.129, 21.578], [6.289, 0.654, 17.76], [2.837, 9.859, 21.385], [9.842, 4.608, 21.385], [2.842, 3.354, 22.971], [6.342, 1.88, 21.593], [8.109, 1.759, 18.051], [2.815, 0.894, 17.675], [9.84, 1.883, 21.589], [8.091, 0.766, 21.882], [1.047, 5.783, 19.646], [9.912, 2.652, 17.796], [9.326, 10.662, 17.653], [2.838, 8.599, 22.964], [5.005, 2.26, 15.562], [6.412, 4.492, 19.274], [1.088, 6.018, 21.863], [8.094, 4.641, 23.343], [9.833, 9.858, 21.388], [9.958, 4.149, 19.288], [8.218, 7.022, 18.105], [1.09, 7.447, 23.39], [4.712, 8.656, 19.282], [9.403, 4.744, 14.713], [6.67, 8.459, 17.462], [4.113, 6.786, 16.042], [1.257, 6.978, 18.176], [4.046, 0.971, 14.225], [0.947, 4.094, 16.204], [10.161, 5.425, 16.126], [1.049, 10.618, 19.712], [10.653, 10.047, 13.654], [8.235, 3.878, 12.355], [2.093, 7.511, 12.895], [6.756, 9.153, 15.838], [8.068, 10.099, 15.272], [8.743, 6.865, 15.982], [1.088, 6.566, 16.325], [7.911, 5.95, 14.277], [6.477, 3.212, 15.794], [4.469, 8.072, 14.415], [4.606, 3.274, 19.404], [10.225, 1.432, 15.225], [0.882, 8.31, 14.289]]}, "run_times": ["melt and quench of 2 cells with the learned potential PET-MAD, 64 runs (166 atoms): 2,505 to 5,119 s each on 4 vCPUs (AMD EPYC, Intel Xeon).", "r²SCAN relaxation, 127 runs (166 atoms): 404 to 3,787 s each on 16 vCPUs (AMD EPYC, Intel Xeon).", "HSE06 single point, 4 runs (166 atoms): 652 to 1,815 s each on 16 vCPUs (AMD EPYC, Intel Xeon)."]}